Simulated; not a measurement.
{"formula": "PuRhBi", "space_group": "Pnma", "property": "electric field gradients and quadrupole couplings", "method": {"name": "r²SCAN", "program": "dft", "known_error": "In our tests on 74 crystals, none a known magnet or with a U, 83 quadrupole couplings lay typically 10% from the measured ones, but small ones can be far off, and in four salts with nearly degenerate d orbitals Fe's Mössbauer splittings were mostly 1.6 to 3 times too large."}, "notes": ["The gradients are for atoms at rest. Vzz is the tensor's principal value of largest size. A coupling is the size of eQVzz/h, for the isotope's tabulated quadrupole moment Q (Stone, IAEA, INDC(NDS)-0833, 2021, and for Bi arXiv:2503.19488). The gradients are calculated with harder PAW data than usual, which can change the gradients at elements other than Bi by about a tenth.", "Spin–orbit coupling is left out, which can move the gradients at and beside Pu and Bi. In our tests it moved some heavy elements' by next to nothing, and Bi's in Bi₂Se₃ by over half.", "The remaining notes are on the crystal's structure and ground state.", "A partly filled 5f shell has several states in r²SCAN, and a calculation can end in one that is up to 0.1 eV per atom above the lowest, with another gap and another ranking of the magnetic orders. In our tests, r²SCAN's volumes for metals with moments on plutonium ran from 6% too small to 10% too large.", "The ground state's moments on plutonium are the spins alone, without the orbital moments that spin–orbit coupling brings. The real moments on plutonium, and their order, may be quite different, and in many such metals they vanish.", "DFT can miss strong correlation in the 5f bands of plutonium, so the real states at the Fermi level may be quite different.", "r²SCAN can give a metal moments that are too large, or that the real one lacks, and can choose the wrong order."], "caution": "Some of these results are doubtful; see the notes after them.", "structure": {"cell": {"a": 7.371, "b": 4.838, "c": 7.814}, "sites": [["Pu", "4c", 0.0159, 0.25, 0.1929], ["Rh", "4c", 0.2817, 0.25, 0.9325], ["Bi", "4c", 0.1785, 0.25, 0.5938]], "relaxed_in": "r²SCAN", "starting_structure": "a calculated one, made by putting other elements into a structure from the Materials Project or the Crystallography Open Database and relaxing it with the learned potential PET-OMat"}, "values": {"sites": {"Pu": {"Vzz_1e21_V_per_m2": null}, "Rh": {"Vzz_1e21_V_per_m2": 8.13, "asymmetry": 0.43}, "Bi": {"Vzz_1e21_V_per_m2": 21.9, "asymmetry": 0.02, "isotope": "209Bi", "quadrupole_coupling_size_MHz": 223, "highest_NQR_line_MHz": 37.2}}}, "ground_state": {"method": "r²SCAN", "program": "dft", "energy_above_hull_meV_per_atom": 0, "magnetic_order": "antiferromagnetic"}, "notes_on_the_results": {"notes": ["In 10²¹ V/m², Vzz comes out as +15.4 (asymmetry 0.84) at Pu. That isn't given as a value, since the f shell may be partly filled, and this calculation can't be relied on for which of its orbitals are filled.", "Among the atoms of Bi, Vzz lies along 2 different directions.", "By Löwdin's projections, Bi's p orbital along the axis of Vzz holds 1.06 electrons, and the two across it 1.11 each on average. These counts move charge from anions to cations, so they compare only between sites with like neighbours, and to about 0.03 electron. In our tests an imbalance of under 0.2 electron followed the gradient poorly.", "At Rh, a coarser mesh of k-points may change the gradient by up to a quarter, or by 0.04 × 10²¹ V/m² where it is small.", "The gradients are those of the magnetic state, whose order, uneven filling of the orbitals or slight distortion can give a site a gradient or an asymmetry that the structure's symmetry forbids. Where it makes a site's atoms differ, the largest is given. Vzz runs from +20.4 to +21.9 at Bi, from +13.7 to +15.4 at Pu and from +7.08 to +8.13 at Rh. An NQR line leaves out the hyperfine field of that order, which would split it.", "Where the asymmetry is near 1, Vzz's sign and axis say little.", "The remaining notes are on the crystal's structure and ground state.", "In its magnetic order, a distortion strains the crystal by up to 0.2% and shifts atoms by up to 0.01 Å, which is averaged out in the structure that is given."]}, "run_times": {"this_property": ["r²SCAN single point with electric field gradients, 2 runs (24 atoms, spin-polarised, 800 eV cutoff): 16 min (160 k-points) and 34 min (324 k-points) on 32 vCPUs (Intel Xeon).", "r²SCAN single point (24 atoms, 160 k-points, spin-polarised): 2.6 min on 16 vCPUs (AMD EPYC).", "Together these used 27 vCPU-hours."]}}